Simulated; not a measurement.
{"material": "amorphous Pr₀.₈Hf₀.₂O₁.₆ on 4H-SiC", "family": "amorphous insulators on GaN and silicon carbide", "design": {"channel": "4H-SiC", "host": "Pr", "guest": "Hf", "share": 0.2, "nitrogen": 0}, "what": "one cell of amorphous Pr₀.₈Hf₀.₂O₁.₆", "formula": "Hf7Pr28O56", "method": "Quenched from the melt with the learned potential PET-MAD, which also gave the vibrations, and relaxed with its cell in r²SCAN (our DFT code). The gap with vibrations is from one snapshot, so its difference from the gap at rest is noisy. A gap is at Γ. It passes over one filled level for every 20 anions, and up to as many empty ones that are spread over fewer than ten atoms. The optical permittivity is from r²SCAN in VASP.", "check_against_measurements": {"summary": "Barriers for holes were compared with 18 photoemission values from three groups, mostly of simple oxides on GaN. A change of insulator within one group's values was 0.63 eV off, against 1.03 eV for predicting no change, but among the metal oxides alone it was hardly better than predicting no change. Barriers for electrons failed the same check (1.6 eV off, no better than no change), and oxynitrides, the interface's own dipole and the other properties are unchecked.", "properties": {"barrier for holes": {"bar": "missed, with an error in a change of 0.63 eV, where 0.5 was allowed and predicting no change gives 1.03", "least_change_taken_as_resolved": "0.65 eV"}}, "failed": {"barrier for electrons": "an error in a change of 1.63 eV, against a bar of 0.50 and 1.60 for predicting no change"}}, "known_limit": "Against 12 measured cases on GaN and SiC, ten of this method's conduction edges were within about 0.8 eV, as often high as low. MgO's was about 3 eV too low, and that of an oxide of Al and Ti 1.5 eV too high. So a change in the barrier for electrons between insulators was no better than predicting none. Where our DFT code holds a lanthanide's 4f shell in the core, it uses pslibrary's PAW files with an added f projector. That projector was set by agreement with VASP, so a repeat in VASP isn't wholly independent.", "caveats": ["The learned potential treated Pr as La. DFT has Pr with its 4f shell in the core, so the edges leave out any 4f levels.", "By our own rule, a cell is partly crystallised if its cations' strongest Bragg peak is over half a perfect crystal's. Glassy ones have 0.15 to 0.4 of it, and some lie between.", "The hybrid's gaps of these glasses can miss those of real films by about 2 eV either way. Silica's is 9.9 eV against a measured 8.9 (Afanas'ev and Stesmans, 2000), and MgO's barriers on GaN are 2.3 eV for holes and 0.1 for electrons, against a measured 1.2 and 2.8 (Supardan and colleagues, 2019)."], "quench_ps": 13.8, "partly_crystallised": false, "density_g_cm3": 6.88, "optical_permittivity_zz": 4.142, "gap_ev": {"r2scan": 3.845, "hse06": 4.796, "dielectric_dependent_pbe0": 5.455, "dielectric_dependent_pbe0_with_vibrations": 5.118}, "cations": {"Hf": {"anions_around": 5.714, "median_bond_angstrom": 2.081}, "Pr": {"anions_around": 6.464, "median_bond_angstrom": 2.436}}, "largest_force_left_ev_angstrom": 0.018, "structure_from_learned_potential": {"lattice_angstrom": [[11.416, 0.0, 0.0], [0.0, 11.416, 0.0], [0.0, 0.0, 11.416]], "sites_fractional": [["Pr", 0.3478, 0.3108, 0.8], ["O", 0.6742, 0.0027, 0.6185], ["O", 0.8711, 0.8192, 0.5191], ["Hf", 0.0154, 0.6784, 0.639], ["Pr", 0.9848, 0.1738, 0.9742], ["O", 0.0273, 0.1775, 0.203], ["Pr", 0.3015, 0.6697, 0.8086], ["O", 0.473, 0.5512, 0.1952], ["O", 0.7654, 0.8726, 0.9342], ["O", 0.9516, 0.3738, 0.3658], ["O", 0.9991, 0.5965, 0.4772], ["Pr", 0.2712, 0.2713, 0.1642], ["O", 0.4487, 0.5394, 0.7242], ["O", 0.1238, 0.5749, 0.7271], ["Pr", 0.049, 0.3671, 0.6638], ["Pr", 0.8145, 0.4881, 0.4826], ["O", 0.9991, 0.0345, 0.8294], ["Pr", 0.0029, 0.781, 0.3633], ["Hf", 0.7355, 0.9146, 0.4774], ["O", 0.6957, 0.5494, 0.3064], ["O", 0.7854, 0.1283, 0.094], ["Pr", 0.4673, 0.9838, 0.665], ["O", 0.8135, 0.0741, 0.4324], ["O", 0.2184, 0.8724, 0.8306], ["O", 0.8562, 0.742, 0.2258], ["O", 0.3003, 0.9827, 0.5441], ["O", 0.926, 0.392, 0.0657], ["Hf", 0.1287, 0.0227, 0.1874], ["Pr", 0.5213, 0.5081, 0.9875], ["Pr", 0.9984, 0.166, 0.4137], ["Pr", 0.6599, 0.1985, 0.5087], ["Pr", 0.5939, 0.7253, 0.2768], ["O", 0.6148, 0.7779, 0.4999], ["O", 0.1851, 0.6869, 0.3209], ["Pr", 0.3081, 0.7835, 0.4656], ["O", 0.7122, 0.4976, 0.9048], ["O", 0.0618, 0.9741, 0.3423], ["Pr", 0.1295, 0.4808, 0.3532], ["Pr", 0.2956, 0.6878, 0.1469], ["Pr", 0.6956, 0.3608, 0.7598], ["O", 0.2852, 0.3773, 0.604], ["O", 0.4563, 0.3605, 0.4002], ["O", 0.2762, 0.0917, 0.2761], ["Pr", 0.0956, 0.4891, 0.9744], ["O", 0.7605, 0.1767, 0.8414], ["O", 0.1994, 0.2969, 0.3561], ["O", 0.5165, 0.2922, 0.641], ["O", 0.3184, 0.4605, 0.9339], ["Pr", 0.8359, 0.2855, 0.2083], ["Pr", 0.1426, 0.9848, 0.6772], ["O", 0.5794, 0.9288, 0.0943], ["O", 0.6711, 0.9145, 0.3129], ["O", 0.6162, 0.7456, 0.7771], ["O", 0.4128, 0.8144, 0.2856], ["O", 0.8408, 0.316, 0.6028], ["O", 0.9537, 0.7939, 0.7592], ["Hf", 0.4462, 0.4429, 0.5623], ["Pr", 0.7993, 0.6657, 0.8299], ["Pr", 0.8155, 0.5731, 0.1144], ["Pr", 0.0521, 0.8266, 0.9496], ["O", 0.7007, 0.3258, 0.3635], ["O", 0.111, 0.1785, 0.5801], ["O", 0.6274, 0.361, 0.1299], ["O", 0.6289, 0.5118, 0.5859], ["O", 0.5319, 0.3189, 0.889], ["O", 0.8827, 0.5553, 0.6794], ["O", 0.1259, 0.7965, 0.5641], ["O", 0.1826, 0.6723, 0.9806], ["O", 0.9892, 0.9694, 0.0831], ["O", 0.9409, 0.6445, 0.9792], ["Pr", 0.81, 0.9902, 0.7768], ["Hf", 0.5727, 0.4262, 0.2807], ["Hf", 0.5467, 0.6737, 0.6268], ["Pr", 0.4695, 0.0121, 0.2585], ["O", 0.4073, 0.7836, 0.6564], ["O", 0.4288, 0.6073, 0.4917], ["O", 0.4315, 0.1468, 0.0942], ["O", 0.5281, 0.9785, 0.8677], ["O", 0.6557, 0.6889, 0.0557], ["O", 0.4314, 0.733, 0.9673], ["Pr", 0.3102, 0.188, 0.4801], ["Hf", 0.5827, 0.8248, 0.9505], ["O", 0.1846, 0.1339, 0.0365], ["Pr", 0.6086, 0.1602, 0.9928], ["O", 0.185, 0.4719, 0.1611], ["Pr", 0.327, 0.0009, 0.9551], ["Pr", 0.7939, 0.9269, 0.1395], ["O", 0.2199, 0.892, 0.1039], ["O", 0.5014, 0.0905, 0.4473], ["O", 0.3217, 0.1018, 0.7696], ["O", 0.0877, 0.3183, 0.844]]}, "structure_after_r2scan": {"lattice_angstrom": [[11.687, 0.048, -0.042], [0.048, 11.105, -0.283], [-0.042, -0.283, 11.334]], "sites_fractional": [["Pr", 0.3716, 0.3225, 0.7854], ["O", 0.669, 0.0015, 0.5918], ["O", 0.9034, 0.9248, 0.5432], ["Hf", 0.0233, 0.6536, 0.6468], ["Pr", 0.9631, 0.1583, 0.9733], ["O", 0.9995, 0.1794, 0.2121], ["Pr", 0.3117, 0.6671, 0.8162], ["O", 0.4779, 0.5436, 0.1913], ["O", 0.757, 0.8728, 0.9128], ["O", 0.9464, 0.3608, 0.3883], ["O", 0.9765, 0.6108, 0.4747], ["Pr", 0.2897, 0.2853, 0.1592], ["O", 0.4395, 0.5397, 0.697], ["O", 0.1316, 0.5468, 0.7263], ["Pr", 0.0274, 0.3502, 0.6792], ["Pr", 0.8102, 0.482, 0.4875], ["O", 0.0005, 0.0169, 0.8301], ["Pr", 0.0212, 0.8078, 0.3942], ["Hf", 0.748, 0.9019, 0.4601], ["O", 0.7081, 0.5423, 0.2947], ["O", 0.7874, 0.1455, 0.0887], ["Pr", 0.4591, 0.9968, 0.6537], ["O", 0.788, 0.0614, 0.3696], ["O", 0.2214, 0.8682, 0.8217], ["O", 0.8382, 0.7968, 0.3066], ["O", 0.2913, 0.9643, 0.5395], ["O", 0.9514, 0.4729, 0.1546], ["Hf", 0.1218, 0.0389, 0.1873], ["Pr", 0.5463, 0.5098, 0.9881], ["Pr", 0.9589, 0.1552, 0.4308], ["Pr", 0.6332, 0.1804, 0.4734], ["Pr", 0.574, 0.7072, 0.3168], ["O", 0.6731, 0.7427, 0.5147], ["O", 0.1738, 0.6868, 0.3175], ["Pr", 0.3084, 0.7639, 0.4703], ["O", 0.7329, 0.4801, 0.9067], ["O", 0.0824, 0.9971, 0.3549], ["Pr", 0.0941, 0.4826, 0.3188], ["Pr", 0.297, 0.6755, 0.1397], ["Pr", 0.7087, 0.3391, 0.7535], ["O", 0.313, 0.3555, 0.5885], ["O", 0.4749, 0.3367, 0.3814], ["O", 0.273, 0.1043, 0.2641], ["Pr", 0.0749, 0.5005, 0.9857], ["O", 0.7729, 0.1604, 0.8393], ["O", 0.2137, 0.3303, 0.344], ["O", 0.5339, 0.281, 0.6306], ["O", 0.3503, 0.4803, 0.9254], ["Pr", 0.8404, 0.312, 0.2084], ["Pr", 0.1383, 0.9787, 0.6722], ["O", 0.5948, 0.9572, 0.091], ["O", 0.6257, 0.907, 0.3283], ["O", 0.613, 0.7109, 0.7956], ["O", 0.3978, 0.802, 0.2894], ["O", 0.8423, 0.2843, 0.5941], ["O", 0.9519, 0.7743, 0.7573], ["Hf", 0.4605, 0.4267, 0.5455], ["Pr", 0.8033, 0.657, 0.8443], ["Pr", 0.8285, 0.6391, 0.1575], ["Pr", 0.0569, 0.8343, 0.9474], ["O", 0.7068, 0.3237, 0.3581], ["O", 0.0991, 0.1727, 0.5828], ["O", 0.6229, 0.3448, 0.1198], ["O", 0.6362, 0.4931, 0.5943], ["O", 0.5452, 0.3144, 0.8767], ["O", 0.8928, 0.5307, 0.6843], ["O", 0.1303, 0.7764, 0.5741], ["O", 0.1812, 0.6713, 0.9723], ["O", 0.9783, 0.9567, 0.0994], ["O", 0.9403, 0.6661, 0.9949], ["Pr", 0.8169, 0.9746, 0.7501], ["Hf", 0.5794, 0.4177, 0.2703], ["Hf", 0.5601, 0.6638, 0.6309], ["Pr", 0.4492, 0.9971, 0.2474], ["O", 0.4317, 0.7871, 0.6426], ["O", 0.4662, 0.6014, 0.4659], ["O", 0.429, 0.1448, 0.0818], ["O", 0.5154, 0.9745, 0.8619], ["O", 0.6654, 0.6985, 0.0623], ["O", 0.4353, 0.7418, 0.9768], ["Pr", 0.2766, 0.1778, 0.4635], ["Hf", 0.5867, 0.8333, 0.9517], ["O", 0.17, 0.1487, 0.0429], ["Pr", 0.6109, 0.1548, 0.9881], ["O", 0.1995, 0.4788, 0.1403], ["Pr", 0.319, 0.0123, 0.9481], ["Pr", 0.7826, 0.962, 0.1717], ["O", 0.2161, 0.9037, 0.0984], ["O", 0.4651, 0.0844, 0.4407], ["O", 0.3152, 0.113, 0.7655], ["O", 0.0229, 0.3254, 0.8715]]}, "run_times": ["r²SCAN and HSE06 on the channel's crystal in our DFT code (8 atoms): 8 s on 16 vCPUs (Intel Xeon).", "melt, quench and vibrations of the glass with PET-MAD, 6 runs (91 atoms): 1,453 to 1,594 s each on 4 vCPUs (AMD EPYC).", "r²SCAN relaxation of the glass in our DFT code, 6 runs (91 atoms): 273 to 526 s each on 16 vCPUs (AMD EPYC, Intel Xeon).", "levels of the glass in our DFT code, once with HSE06 and twice with dielectric-dependent PBE0, 6 runs (91 atoms): 202 to 621 s each on 16 vCPUs (AMD EPYC, Intel Xeon).", "melt and quench of the insulator on the channel with PET-MAD, 10 runs (271 atoms): 1,224 to 1,669 s each on 16 vCPUs (AMD EPYC).", "r²SCAN relaxation of the stack in our DFT code, 10 runs (367 atoms): 248 to 739 s each on 16 vCPUs (AMD EPYC, Intel Xeon)."]}